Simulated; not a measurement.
{"material": "amorphous SiO₂/largely crystalline HfO₂ with an oxide layer of 75% Sr and 25% Ho", "family": "dipole layers between amorphous silica and largely crystalline hafnia", "design": {"dopant": "Sr", "codopant": "Ho", "share": 25}, "added_cations_1e14_per_cm2": {"Ho": 1.81, "Sr": 5.44}, "method": "Learned potentials made this structure. NEP89 quenched the two films, and PET-MAD relaxed them, and then, with every mass set to 25 u, melted the middle of the stack at 5000 K, held it at 3200 K for 4.5 ps, cooled it to 1400 K in 9 ps and then to 100 K, and relaxed it. r²SCAN in our DFT code at 500 eV (PAW, Γ point, dipole correction) then relaxed it for up to 12 steps, towards 0.12 eV/Å. Atoms tagged 0 stayed where the potentials put them, and those tagged 2 moved as one body. The undoped stacks' and crystalline oxides' values were calculated beforehand in our DFT code, with the same PAW files. A threshold shift is the vacuum step of a blank, which is the same stack with a layer of HfO₂, less this stack's. The learned potential is poor for open 4f shells, so it melted Y in place of Ho, and only the DFT relaxation tells the two apart. There Ho is trivalent, with its 4f electrons held in the core, so their levels are left out of the gap.", "check_against_measurements": "This method missed its check: for six elements, differences between mean shifts were 0.32 V off, where 0.25 was allowed and predicting no change gives 0.44. That supports a large change's direction, and not its size. The other quantities are unchecked. No measured shift was compared for Ho. Measured with Sr alone, in other stacks: the most negative of five caps of unknown dose (Kirsch et al., Applied Physics Letters, 2008), whose shifts were 0.25 to 0.6 V in size (Sivasubramani et al., VLSI Symposium 2007).", "limits": "There is no silicon channel, gate metal or fixed charge, and the layer was put at the interface by hand. The potentials have no explicit long-range electrostatics. PET-MAD's energies favour large dipoles more than r²SCAN's do, so it probably exaggerates differences between layers. The slab's free faces can set its gap. The melt's height is fixed by an assumed volume for each oxide, which the added thickness mostly repeats.", "note": "This is one small glass. Its step scatters from glass to glass by 0.6 to 1.2 V, depending on the layer, so only the mean of many is a prediction. A state's shares are as our DFT code divides it among the atoms, and another division would give other shares.", "caution": "Some of these results are doubtful; see the notes after them.", "zero_of_the_shifts": "The blank only adds HfO₂ to HfO₂, which should shift nothing, yet its vacuum step lies 0.26 ± 0.05 V from that of the stack with no layer, for an unknown cause. So the zero of these shifts is unsure by about that much, and those from the blank were mostly more negative than the measured ones.", "threshold_shift_of_all_cells_V": {"mean": -0.954, "standard_error": 0.081, "cells": 128, "mean_from_the_stack_with_no_layer": -0.689}, "r2SCAN": {"vacuum_step_hafnia_less_silica_eV": -1.881, "slab_gap_eV": 3.133, "highest_filled_state_shares": {"O": 0.95, "Si": 0.04, "Hf": 0.0, "Sr": 0.02, "Ho": 0.0}, "lowest_empty_state_shares": {"O": 0.39, "Si": 0.0, "Hf": 0.61, "Sr": 0.0, "Ho": 0.0}, "threshold_shift_V": -0.042, "largest_force_left_eV_per_angstrom": 0.107, "dopants": {"Ho": {"effective_coordination_number": 6.06, "oxygen_bond_angstrom": 2.264, "share_of_its_oxygens_on_Si": 0.17, "share_of_its_oxygens_on_Hf": 0.83}, "Sr": {"effective_coordination_number": 5.13, "oxygen_bond_angstrom": 2.527, "share_of_its_oxygens_on_Si": 0.58, "share_of_its_oxygens_on_Hf": 0.48}}, "Si_O_Si_bridges": 43, "oxygens_on_one_Si": 10, "O_O_bonds": 0}, "structure_from_the_learned_potentials": {"cell_angstrom": [10.5, 10.5, 29.0], "elements": "O O O O O Si O Si O O O O Si O Si O Si O Si O O O O Si O Si Si Si O Si O O O Si O Si Si O Si Si O O Si O O Si O Si O O O O O O O Si Si O O O O Si O O O O O O Si O O Si O O O O Hf O Hf Hf Hf Hf O O O O O O O Hf O O O O O O Hf O Hf Hf O O O O O O Hf O O O O Hf O Hf O O O Hf O Hf O O O O Hf O O O O O Hf Hf Hf O O Hf Hf O O Hf O Hf Hf Hf Sr O Ho O O O O O Sr O Sr Sr Sr Sr O O Ho", "tags": "11101000101010011001111111101001000111111101001000110011101000000100001011211122222121222121112122121111212211212121222222112212221211111211211211111111111111111", "positions_angstrom": [[5.348, 1.034, 10.435], [2.224, 7.721, 9.739], [5.806, 7.698, 11.273], [7.817, 4.798, 7.941], [0.323, 4.677, 11.94], [1.522, 1.25, 6.19], [5.402, 3.393, 7.684], [4.64, 0.647, 6.321], [5.344, 7.131, 16.093], [2.52, 8.545, 5.37], [4.363, 4.648, 9.699], [1.077, 5.396, 6.67], [4.936, 10.45, 9.303], [9.558, 6.74, 7.902], [8.636, 4.002, 6.784], [9.966, 0.976, 9.712], [4.451, 7.451, 12.113], [3.071, 0.876, 6.076], [10.462, 2.067, 8.543], [3.422, 8.709, 12.065], [5.369, 2.651, 16.507], [7.341, 6.837, 9.204], [3.417, 0.95, 12.103], [9.249, 5.092, 11.925], [9.374, 0.361, 12.413], [2.564, 10.088, 12.401], [5.583, 6.367, 14.713], [1.106, 8.886, 6.087], [4.882, 3.303, 11.931], [4.436, 5.568, 5.689], [0.708, 10.421, 5.627], [0.549, 3.239, 9.58], [4.964, 9.688, 5.687], [10.241, 6.297, 6.482], [1.336, 2.779, 5.584], [8.64, 6.758, 14.292], [3.954, 4.454, 11.235], [8.201, 8.711, 10.789], [4.888, 1.627, 11.884], [10.434, 0.736, 11.317], [3.912, 5.931, 11.898], [9.264, 5.529, 10.298], [2.011, 4.146, 6.217], [1.188, 10.108, 11.415], [1.316, 8.785, 7.714], [4.153, 4.334, 8.168], [2.538, 3.75, 11.212], [5.995, 3.208, 6.159], [0.04, 7.7, 5.704], [4.352, 5.691, 7.309], [9.23, 6.538, 12.759], [8.471, 8.32, 14.654], [7.597, 3.036, 6.054], [9.241, 5.176, 5.815], [3.352, 10.054, 9.407], [0.995, 3.462, 11.117], [6.904, 8.119, 10.086], [9.753, 3.099, 7.525], [7.162, 6.07, 14.358], [5.626, 4.54, 5.294], [3.855, 8.33, 7.609], [4.02, 8.399, 5.979], [4.667, 7.1, 5.243], [5.421, 1.825, 5.555], [1.115, 1.322, 7.735], [6.024, 9.248, 9.295], [2.792, 3.655, 7.57], [5.012, 0.698, 7.905], [2.661, 8.774, 8.631], [3.067, 4.83, 5.175], [5.951, 1.261, 12.998], [8.626, 5.834, 8.87], [6.121, 10.035, 15.319], [0.148, 2.48, 18.907], [2.214, 1.982, 23.824], [3.941, 5.212, 18.0], [4.159, 9.614, 19.666], [7.291, 5.43, 18.097], [7.464, 8.38, 23.397], [2.212, 5.794, 22.302], [0.463, 8.381, 23.4], [0.464, 3.13, 23.399], [7.464, 6.907, 22.009], [0.896, 7.932, 18.593], [0.463, 9.632, 21.815], [7.782, 2.69, 18.473], [0.464, 1.658, 22.009], [5.714, 7.235, 23.823], [0.464, 4.381, 21.817], [7.721, 9.548, 16.158], [9.211, 9.674, 23.77], [4.948, 7.492, 13.678], [5.506, 3.049, 19.51], [5.775, 0.385, 20.117], [9.212, 1.982, 23.823], [9.153, 0.338, 20.129], [3.964, 8.38, 23.4], [7.462, 1.657, 22.009], [5.848, 1.666, 18.098], [5.712, 5.793, 22.301], [0.406, 0.177, 18.009], [7.461, 8.317, 17.753], [5.782, 8.39, 19.825], [9.604, 6.015, 15.363], [2.213, 7.233, 23.825], [9.098, 8.304, 19.872], [5.712, 0.544, 22.299], [9.213, 7.233, 23.825], [9.074, 0.499, 15.897], [3.65, 8.128, 18.283], [3.961, 4.38, 21.818], [0.224, 9.488, 19.695], [7.463, 9.631, 21.813], [2.274, 6.602, 18.092], [3.961, 9.63, 21.816], [5.665, 5.533, 20.203], [2.211, 9.675, 23.773], [2.212, 0.545, 22.3], [0.463, 6.908, 22.01], [9.213, 0.545, 22.298], [5.713, 1.984, 23.824], [5.712, 4.425, 23.775], [2.461, 2.978, 19.712], [2.184, 10.1, 13.959], [7.463, 3.129, 23.4], [3.963, 1.658, 22.01], [9.246, 5.067, 20.085], [3.963, 6.906, 22.013], [7.461, 4.38, 21.816], [2.21, 4.424, 23.776], [7.339, 4.273, 19.62], [9.213, 5.794, 22.3], [7.499, 9.498, 19.627], [1.66, 3.776, 14.704], [0.647, 5.11, 17.986], [2.005, 1.438, 18.438], [3.992, 4.294, 19.774], [9.212, 4.423, 23.773], [2.196, 10.46, 20.092], [9.278, 1.6, 17.624], [5.714, 9.675, 23.772], [0.593, 4.175, 19.743], [0.482, 4.658, 15.916], [3.963, 3.129, 23.401], [0.558, 1.451, 14.532], [4.017, 0.531, 18.179], [3.575, 3.975, 15.998], [8.237, 4.036, 12.445], [2.323, 2.295, 16.767], [4.939, 4.908, 14.583], [7.422, 0.306, 17.914], [0.652, 2.092, 11.907], [6.75, 3.242, 14.134], [2.23, 5.606, 20.094], [9.264, 6.733, 18.057], [3.948, 9.183, 15.536], [0.1, 7.901, 10.652], [7.322, 9.807, 12.786], [9.833, 3.031, 16.298], [2.131, 6.031, 16.204], [5.707, 6.884, 18.221]]}, "structure_after_r2SCAN": {"cell_angstrom": [10.5, 10.5, 29.0], "elements": "O O O O O Si O Si O O O O Si O Si O Si O Si O O O O Si O Si Si Si O Si O O O Si O Si Si O Si Si O O Si O O Si O Si O O O O O O O Si Si O O O O Si O O O O O O Si O O Si O O O O Hf O Hf Hf Hf Hf O O O O O O O Hf O O O O O O Hf O Hf Hf O O O O O O Hf O O O O Hf O Hf O O O Hf O Hf O O O O Hf O O O O O Hf Hf Hf O O Hf Hf O O Hf O Hf Hf Hf Sr O Ho O O O O O Sr O Sr Sr Sr Sr O O Ho", "tags": "11101000101010011001111111101001000111111101001000110011101000000100001011211122222121222121112122121111212211212121222222112212221211111211211211111111111111111", "positions_angstrom": [[5.382, 0.964, 10.442], [2.236, 7.711, 9.733], [5.898, 7.726, 11.322], [7.817, 4.798, 7.941], [0.259, 4.592, 11.978], [1.522, 1.25, 6.19], [5.402, 3.393, 7.684], [4.64, 0.647, 6.321], [5.257, 6.993, 16.066], [2.52, 8.545, 5.37], [4.357, 4.603, 9.699], [1.077, 5.396, 6.67], [4.937, 10.42, 9.286], [9.558, 6.74, 7.902], [8.636, 4.002, 6.784], [9.957, 0.969, 9.7], [4.507, 7.434, 12.088], [3.071, 0.876, 6.076], [10.462, 2.067, 8.543], [3.487, 8.693, 12.007], [5.314, 2.496, 16.445], [7.347, 6.82, 9.23], [3.424, 0.916, 12.089], [9.194, 5.012, 11.877], [9.432, 0.312, 12.408], [2.586, 10.037, 12.344], [5.511, 6.256, 14.678], [1.106, 8.886, 6.087], [4.885, 3.246, 11.898], [4.436, 5.568, 5.689], [0.708, 10.421, 5.627], [0.573, 3.224, 9.585], [4.964, 9.688, 5.687], [10.241, 6.297, 6.482], [1.336, 2.779, 5.584], [8.579, 6.626, 14.232], [3.97, 4.423, 11.236], [8.238, 8.758, 10.716], [4.904, 1.578, 11.873], [10.463, 0.692, 11.28], [3.994, 5.917, 11.85], [9.277, 5.467, 10.27], [2.011, 4.146, 6.217], [1.214, 10.059, 11.355], [1.316, 8.785, 7.714], [4.153, 4.334, 8.168], [2.52, 3.801, 11.27], [5.995, 3.208, 6.159], [0.04, 7.7, 5.704], [4.352, 5.691, 7.309], [9.128, 6.463, 12.689], [8.438, 8.182, 14.608], [7.597, 3.036, 6.054], [9.241, 5.176, 5.815], [3.348, 10.056, 9.4], [0.998, 3.43, 11.132], [6.929, 8.13, 10.071], [9.753, 3.099, 7.525], [7.098, 5.948, 14.349], [5.626, 4.54, 5.294], [3.855, 8.33, 7.609], [4.02, 8.399, 5.979], [4.667, 7.1, 5.243], [5.421, 1.825, 5.555], [1.115, 1.322, 7.735], [5.997, 9.196, 9.259], [2.792, 3.655, 7.57], [5.012, 0.698, 7.905], [2.661, 8.774, 8.631], [3.067, 4.83, 5.175], [5.953, 1.211, 12.999], [8.626, 5.834, 8.87], [6.072, 9.899, 15.282], [0.122, 2.26, 18.826], [2.185, 1.73, 23.722], [3.909, 5.003, 17.896], [4.132, 9.395, 19.574], [7.239, 5.215, 17.997], [7.434, 8.128, 23.295], [2.183, 5.541, 22.2], [0.434, 8.129, 23.298], [0.434, 2.877, 23.297], [7.434, 6.654, 21.907], [0.856, 7.724, 18.468], [0.433, 9.379, 21.713], [7.744, 2.488, 18.364], [0.435, 1.406, 21.908], [5.685, 6.983, 23.721], [0.435, 4.129, 21.715], [7.661, 9.376, 16.107], [9.182, 9.422, 23.669], [4.927, 7.426, 13.671], [5.463, 2.829, 19.396], [5.744, 0.164, 20.021], [9.183, 1.73, 23.721], [9.131, 0.115, 20.025], [3.935, 8.127, 23.299], [7.433, 1.405, 21.907], [5.816, 1.457, 17.986], [5.683, 5.541, 22.199], [0.39, -0.032, 17.902], [7.402, 8.1, 17.674], [5.751, 8.169, 19.749], [9.562, 5.844, 15.257], [2.184, 6.981, 23.724], [9.072, 8.089, 19.766], [5.683, 0.292, 22.197], [9.184, 6.981, 23.723], [9.028, 0.313, 15.814], [3.608, 7.896, 18.247], [3.932, 4.127, 21.716], [0.2, 9.272, 19.584], [7.433, 9.378, 21.712], [2.234, 6.381, 18.004], [3.932, 9.377, 21.714], [5.626, 5.311, 20.102], [2.181, 9.422, 23.672], [2.183, 0.292, 22.198], [0.434, 6.656, 21.908], [9.184, 0.293, 22.196], [5.684, 1.732, 23.722], [5.683, 4.173, 23.674], [2.432, 2.763, 19.624], [2.183, 9.994, 13.895], [7.434, 2.877, 23.298], [3.934, 1.405, 21.909], [9.21, 4.851, 19.984], [3.934, 6.654, 21.911], [7.432, 4.128, 21.714], [2.181, 4.172, 23.674], [7.301, 4.059, 19.51], [9.184, 5.542, 22.199], [7.466, 9.272, 19.534], [1.627, 3.577, 14.629], [0.606, 4.895, 17.886], [1.981, 1.232, 18.352], [3.963, 4.077, 19.667], [9.183, 4.171, 23.671], [2.169, 10.24, 19.999], [9.25, 1.403, 17.536], [5.684, 9.423, 23.671], [0.562, 3.96, 19.638], [0.441, 4.481, 15.804], [3.934, 2.877, 23.299], [0.512, 1.278, 14.458], [3.995, 0.297, 18.062], [3.519, 3.813, 15.902], [8.169, 3.96, 12.381], [2.316, 2.112, 16.707], [4.86, 4.803, 14.518], [7.405, 0.103, 17.844], [0.7, 2.027, 11.878], [6.729, 3.188, 14.122], [2.198, 5.387, 19.994], [9.216, 6.524, 17.954], [3.884, 9.087, 15.517], [0.096, 7.855, 10.606], [7.361, 9.778, 12.761], [9.805, 2.849, 16.225], [2.098, 5.809, 16.117], [5.661, 6.674, 18.155]]}, "notes_on_the_results": {"known_limit": "Where our DFT code holds a lanthanide's 4f shell in the core, it uses pslibrary's PAW files with an added f projector. That projector was set by agreement with VASP, so a repeat in VASP isn't wholly independent. "}, "run_times": ["melt and quench of 2 cells with the learned potential PET-MAD, 64 runs (161 atoms): 2,515 to 6,656 s each on 4 vCPUs (AMD EPYC, Intel Xeon).", "r²SCAN relaxation in our DFT code, 128 runs (161 atoms): 128 to 1,848 s each on 16 vCPUs (AMD EPYC, Intel Xeon).", "HSE06 single point in our DFT code, 4 runs (161 atoms): 502 to 836 s each on 16 vCPUs (AMD EPYC, Intel Xeon)."]}